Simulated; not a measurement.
{"formula": "Ca3Zn9Ga2", "space_group": "Immm", "property": "electric field gradients and quadrupole couplings", "method": {"name": "r²SCAN", "program": "dft", "known_error": "In our tests on 74 crystals, 83 quadrupole couplings of various elements lay typically 10% from the measured ones, and within 25% four times in five, though small ones can be far off."}, "notes": ["The gradients are for atoms at rest. Vzz is the tensor's principal value of largest size. A coupling is the size of eQVzz/h, for the isotope's tabulated quadrupole moment Q (Stone, IAEA, INDC(NDS)-0833, 2021). A site's number counts its element's sites in the structure's order."], "caution": "Some of these results are doubtful; see the notes after them.", "structure": {"cell": {"a": 4.279, "b": 9.375, "c": 12.753}, "sites": [["Ca", "2a", 0, 0, 0], ["Ca", "4i", 0, 0, 0.3031], ["Zn", "2d", 0.5, 0, 0.5], ["Zn", "8l", 0, 0.2811, 0.1324], ["Zn", "8l", 0, 0.3619, 0.3333], ["Ga", "4h", 0, 0.2053, 0.5]], "relaxed_in": "r²SCAN", "starting_structure": "a calculated one from the Alexandria database"}, "values": {"sites": {"Ca1": {"Vzz_1e21_V_per_m2": 1.79, "asymmetry": 0.29, "isotope": "43Ca", "quadrupole_coupling_size_MHz": 1.76, "highest_NQR_line_MHz": 0.374}, "Ca2": {"Vzz_1e21_V_per_m2": -1.27, "asymmetry": 0.76, "isotope": "43Ca", "quadrupole_coupling_size_MHz": 1.25, "highest_NQR_line_MHz": 0.251}, "Zn1": {"Vzz_1e21_V_per_m2": -2.87, "asymmetry": 0.82, "isotope": "67Zn", "quadrupole_coupling_size_MHz": 8.47, "highest_NQR_line_MHz": 2.31}, "Zn2": {"Vzz_1e21_V_per_m2": 1.91, "asymmetry": 0.1, "isotope": "67Zn", "quadrupole_coupling_size_MHz": 5.62, "highest_NQR_line_MHz": 1.68}, "Zn3": {"Vzz_1e21_V_per_m2": -2.33, "asymmetry": 0.75, "isotope": "67Zn", "quadrupole_coupling_size_MHz": 6.87, "highest_NQR_line_MHz": 1.9}, "Ga": {"Vzz_1e21_V_per_m2": -3.73, "asymmetry": 0.44, "Vzz_axis": "along c", "isotope": "69Ga", "quadrupole_coupling_size_MHz": 15.4, "highest_NQR_line_MHz": 7.95}}}, "ground_state": {"method": "r²SCAN", "program": "dft", "energy_above_hull_meV_per_atom": 52, "magnetic_order": "none"}, "notes_on_the_results": {"notes": ["By Löwdin's projections, Ga's p orbital along the axis of Vzz holds 1.16 electrons, and the two across it 1.09 each on average. These counts move charge from anions to cations, so they compare only between sites with like neighbours, and to about 0.03 electron. In our tests an imbalance of under 0.2 electron followed the gradient poorly.", "At Ca1, Ca2, Zn1, Zn2 and Zn3, a coarser mesh of k-points may change the gradient by up to a quarter, or by 0.04 × 10²¹ V/m² where it is small.", "Where the asymmetry is near 1, Vzz's sign and axis say little."]}, "run_times": {"this_property": ["r²SCAN single point with electric field gradients, 2 runs (14 atoms): 11 s (400 k-points) and 26 s (768 k-points) on 16 vCPUs (AMD EPYC).", "r²SCAN single point (14 atoms, 400 k-points): 19 s on 16 vCPUs (AMD EPYC).", "Together these used 15 vCPU-minutes."]}}